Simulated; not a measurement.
{"film": "Al3Ta", "face": "Al₃Ta(110)", "precursor": "TaCl5", "co_reactants": ["Al(N(CH3)2)3", "H2"], "about": "A calculated cycle of thermal atomic layer deposition (ALD), in growth on one face of the film itself, so it says nothing of nucleation on another material. Its values are calculated, and use a measurement only where they say so. The precursor and the process may never have been tried, and volatility wasn't calculated. * marks an adsorbed species, (g) a gas and (s) a solid. Formulas show which atoms are joined, and no multiple bonds.", "caveat": "In rev-vdW-DF2's tests of this slab with Cl, CO and an adatom, a finer k-mesh than the energies' moved an energy of adsorption by up to 0.01 eV (0.7%), a wider cell (where the site was the same) by 0.01 eV (0.6%), and more held layers by 0.04 eV (2.3%), where the percentages are of those energies' mean size.", "series": ["Thermal ALD on Al₃Ta(110) with Al(N(CH3)2)3 and then H2, in which the metal's precursor changes", "Thermal ALD on Al₃Ta(110) from TaCl5, in which the co-reactant changes", "Thermal ALD from TaCl5 and Al(N(CH3)2)3 and then H2, in which the film or its face changes"], "conditions": "TaCl5 at 10 Pa for 2 s, then Al(N(CH3)2)3 at 100 Pa for 10 s, then H2 at 100 Pa for 10 s, each followed by 5 s in vacuum. Single Al(N(CH3)2)3 units are in equilibrium with larger molecules, which are taken to land as such units with no barrier.", "method": {"slab": "The slab was cut from the crystal at rev-vdW-DF2's lattice (a = 3.846, c = 8.550 Å), and is 8.1 Å thick, with its lowest 57% of atoms held and Al outermost. In rev-vdW-DF2 it had the lowest surface energy of 23 endings of 9 low-index faces that aren't polar, each in its smallest cell, at chemical potentials midway between those of the film's equilibria with its two neighbouring solids.", "dft": "Plane-wave PAW DFT in our DFT code. Each adsorbed fragment and each step was calculated alone on a slab about 11 to 14 Å wide. Learned potentials proposed poses and paths, and rev-vdW-DF2 gave the structures and the adsorbates' harmonic vibrations. r²SCAN+rVV10, optB88-vdW and RPBE are single points on those. optB88-vdW is close kin to rev-vdW-DF2, so their agreement shows little. RPBE has no dispersion, and can leave a molecule unbound on those structures, which acts as a false barrier to its landing, so its kinetics means little for bulky precursors.", "network": "The steps were listed by rule: the loss of each ligand, the scissions of small fragments, chosen transfers of H and of ligands, and the ways to volatile products. A step outside that list may be faster. A metal complex or silane that any of our cycles doses is taken only in the pose in which it lands, even where a step makes it on the face. Some have a form that is lower by 0.2 to about 2 eV, so such a step can be far too slow. A larger ligand breaks down only by the one or two routes that a rough search with the learned potential PET-MAD found easiest, and takes H in one order. That choice matters: for one Ru precursor, adding other cycles' carbon fragments cut the growth 7 to 600 times, and the precursor's own deposition thousands of times. The co-reactant by itself runs on all this cycle's steps, which depend on the precursor's ligands, so its own deposit, and whether growth counts as self-limited, can differ greatly between cycles on one face.", "rates": "Harmonic transition-state theory, on the adsorbates' own modes less a saddle's lowest, with those under 50 cm⁻¹ raised to that, and ideal gases with their full entropy. There's no tunnelling, and equivalent paths count once. Diffusion and a molecule's landing in its adsorbed state are assumed to have no barrier. An atom joins or leaves a solid, with no barrier, as a bare adatom. On a flat face a lone one usually lies well above the solid, so the last ligand may leave more easily at a real step or island. A metal atom can also do so with one of the face's O, as at a kink, and in a further run with one halogen. Either can give etching, which may or may not be real. Where DFT's layers of a compound film's own elements, or of Al or Zn, gather into islands, atoms also pass straight between those and the solids, which can speed etching as well as growth, though a step's values are a lone adatom's. Other atoms first have to leave theirs.", "simulation": "Our own mean-field rate equations, with 15 sites a nm² and nothing fitted to measurements, ran from the clean face for up to 100 cycles. Residues can go on building up for thousands, so even a growth that isn't marked as still changing may later fall, or stop. By-products never return, one with a metal, Si or B but no C or H leaves no faster than its vapour pressure in that functional allows (where it isn't also a reactant, and the calculated solids and 100 Pa of O2 can make it up; RPBE's is often many powers of ten above the others', and can give false etching), and the face keeps its structure. In a cycle, residues stay on top and block the face, and a solid that their chemical potentials favour is only noted. The precursor was also run by itself, on the steps that all its cycles on this face share, and once more with its metal's carbides, nitrides, oxides and phosphides free to grow and one atomic layer of the film within reach. Any carbon of its own can also become graphite, with no barrier, in a third such run, and in no other. In those three its own O, and its N except on a nitride, are crowded as its other fragments are. No other solid has a surface of its own, so the model can miss the growth of an oxide that ends a real window. The cycles ended sooner only where they repeated exactly, or were very slow to integrate. Any others are marked as still changing if their deposit varied by over 5% plus 0.005 atoms a nm² in the last 30, unless they swing. A swing's mean can depend on the time steps. The metal and each calculated compound of the film's two elements can grow, with no barrier to nucleation or to mixing, though a bare metal atom reaches a compound only through its pure solid, and one atomic layer of the earlier film can react in each cycle, or in the whole of a reactant's run by itself. Many windows rest on that depth. Bare foreign adatoms that are under 1e-20 a site name no solid, unless the face also holds islands of them, or bare carbon chains.", "crowding": "A fragment's binding weakens as in DFT's layers of it, or of one with the same two or more atoms other than H, and steeply beyond the densest, which a small cell can make too sharp for a large ligand. Any other, and NH3, is raised by the layer's spreading pressure times its van der Waals footprint, and if it's volatile by at most its binding. Any attraction in DFT's layers is left out, unless single atoms gather into islands. A gas with a calculated vapour pressure counts as volatile above 1e-4 Pa, a sharp switch that can itself start or stop the growth. Only this cycle's own layers lend their curves, so another cycle on this face may crowd the same fragment differently. A molecule that may lie on top of the layer takes almost no room, so one that evaporates slowly can pile up past a layer. A metal complex's saddle is raised as its reactants are, and any other by the mean of its two sides. There are no hydrogen bonds between unlike species, so NH3 and H2O are hindered too much. In 5678 of our rev-vdW-DF2 calculations of a fragment or a saddle in a layer of another, made after this rule was chosen, the mean rise was 0.52 eV, and 0.80 eV by this rule, whose mean error was 0.50 eV (77% of the rises' mean size). 40% of those layers were of O, CO, Cl or F, and 75% on pure metals. A full layer can jam, since a step's products need their whole size in it, which can give a false lack of growth. Growth can be very sensitive to those sizes: making one residue 7% smaller cut one cycle's a hundredfold, and giving fragments that differ only in H their own sizes, in place of one, moved some onsets by over 200 K, in several functionals alike. The model also assumes that H crowds only H, that bare metal atoms crowd only each other, that a co-reactant's own O, N, halogen, Si, B, Al or Zn species crowd only each other (but for O beside a halide or oxide precursor), and that all the rest crowd each other. In DFT's layers those groups do crowd each other. The assumption stands in for a real layer's defects and for reactions on top of it, so the groups' amounts can add up to more than a real face holds. One further run has a single group. Where a layer was calculated in two cells, and its lone fragment binds more strongly in the wider one than in the narrower, that gain is left out, as is any smaller repulsion."}, "checks_against_measurements": ["This model missed our pass mark against published processes (70% of each outcome right, and temperatures within 50 K, better than guessing their median and 75% in order). So did an earlier version, whose cases guided its changes. It ran at its own doses, on flat faces, and is fitted to no case, but wasn't built blind to any. Growth counted, self-limited or not, at any temperature that the paper tried, unless one foreign solid stayed favoured. The figures are rev-vdW-DF2's. Its new cases are too few for a pass. Of 6 processes that grew the metal, it grew it in 3, but all of those are just old cases with one more dose. In 6 that grew an oxide or a nitride, it grew no metal, but nothing else either. For 7 precursors, its temperatures of decomposition were a mean 219 K from the published ones (42% of the absolute temperature; +162 K with its sign), or 120 K (23%; +40 K) if their carbon can become graphite, against 85 K for guessing their median. Many of the published ones are only upper bounds, and one is disputed. On the old cases, which are no test of the changes, it grew the metal in 19 of the 24 that did (RPBE in 4, and rev-vdW-DF2 in 2 if every adsorbate crowds every other), and wrongly in 3 of the 11 that didn't. It was off by 78 K (16%; +58 K) in 18 lowest reported temperatures of growth, against 47 K for guessing, and by 267 K (50%; +255 K) in 8 of decomposition, or 126 K (24%; +37 K) with graphite, against 86 K. Temperatures outside 50 to 650 °C count as those ends, and without graphite 9 of the 15 precursors didn't decompose below 650 °C. Most of the processes that grew the metal burn the ligands of Ru, Rh or Ir, and none confirms the model's growth from a chloride, or of a silicide or an aluminide.", "Against the tabulated enthalpies of 26 whole reactions of 12 precursors (halides, carbonyls and RuO₄), for each molecule of precursor, the mean absolute error was 1.57 eV (47% of the mean size) in rev-vdW-DF2, 1.59 (47%) in r²SCAN+rVV10, 1.94 (57%) in optB88-vdW and 1.76 (52%) in RPBE. Every one was too far uphill in every method, so the methods' spread doesn't show this error. VASP repeated three of them in all but RPBE, and was a further 0.05 to 0.36 eV uphill (2% to 13% of the error). In rev-vdW-DF2, 93 differences between them of over 0.3 eV (5.1 on average) were 15% off, and 95% had the right sign. So rev-vdW-DF2 missed our pass mark (0.5 eV and 15%). For 3 that burn two precursors' ligands, the mean absolute error was 5.53 eV (8.9% of the mean size) in rev-vdW-DF2, 4.46 (7.1%) in r²SCAN+rVV10, 5.67 (9.1%) in optB88-vdW and 4.88 (7.8%) in RPBE. So rev-vdW-DF2 missed our pass mark (the same).", "Against 15 barriers of small molecules on Ru, Rh, Ir and NiAl, derived from measurements (three are those of functionals that match molecular beams, one of them RPBE), the mean absolute error was 0.41 eV (46% of the mean size) in rev-vdW-DF2, 0.50 (55%) in r²SCAN+rVV10, 0.35 (39%) in optB88-vdW and 0.16 (18%) in RPBE. On average rev-vdW-DF2 put the 7 from the gas 0.56 eV (77%) too low, the 5 splittings on the surface 0.29 eV (31%) too low and the 3 recombinations 0.28 eV (22%) too high. In rev-vdW-DF2, 29 differences between them of over 0.2 eV (0.87 on average) were 58% off, and 86% had the right sign. So rev-vdW-DF2 missed our pass mark (0.2 eV and 25%, with differences under 50% off and 85% right in sign). RPBE met it. Trends between faces are barely tested. No measured case had a halogen, a precursor or a large ligand, or was on Mo or a silicide.", "Against 9 binding energies of H, O and small molecules on Ru, Rh and Ir, derived from measurements, the mean absolute error was 0.33 eV (29% of the mean size) in rev-vdW-DF2, 0.49 (43%) in r²SCAN+rVV10, 0.33 (29%) in optB88-vdW and 0.29 (25%) in RPBE. In rev-vdW-DF2, all of them were too strong. RPBE's error is mostly that of NH₃ and two alkanes, which it binds too weakly or not at all. In rev-vdW-DF2, 7 differences between them of over 0.2 eV (0.61 on average) were 25% off, and 100% had the right sign. So rev-vdW-DF2 missed our pass mark (0.2 eV and 25%, with differences under 50% off and 85% right in sign). Trends between faces are barely tested. No measured case had a halogen, a precursor or a large ligand, or was on Mo or a compound."], "this_network": {"fragments": 68, "steps": {"with a saddle": 106, "with no saddle on their lowest proposed path": 2, "with an estimated top": 3, "dropped, since a fragment of theirs falls apart by itself": 1}, "layers": 16}, "how_steps_are_given": "Each functional's list is the reaction energy and the barrier (electronic, in eV), and log10 of the rate constant per second at 200, 300 and 400 °C. All are for the bare face, and count from reactants that lie apart, so crowding changes them. A rate is the constant times each reactant's coverage, and a landing's is for one site at its dose's pressure. The bonds and the prefactor are rev-vdW-DF2's, and the prefactor goes with the electronic barrier at 300 °C. The lists of fastest steps rank only scissions, chosen transfers and desorption, and not additions or most other reverse steps, which may be faster.", "cycle": {"simulation": "rev-vdW-DF2's at 325 °C", "outcome": "self-limited growth, with solid TaN favoured; a dose converts or removes nearly all of the main solid within reach, so the amounts may depend on that assumed depth", "its last cycle's balance for each Ta atom, to two figures, without traces but with side reactions, which an endless supply of gas can make huge": "820 [Al(N(CH3)2)3]2(g) + 48 Al(N(CH3)2)3(g) + 8.3 TaCl5(g) → Al3Ta(s) + 1.4 Al(N(CH3)2)2Cl(g) + 1700 AlH(N(CH3)2)2(g) + 1.8 AlH2(N(CH3)2)(g) + 7.3 TaCl4(g) + 3.6 AlCl3(g) + 10 HN(CH3)2(g) + 1700 CH3NCH2(g) + 0.64 C2H4(g) + 0.56 C2H2(g) + 2.5 HCN(g) + 3.1 H2(g) + 0.1 CH3(g) + 0.18 HCl(g)", "route": "One closed route along that cycle's net flows, for one unit of Al3Ta. Others run beside it, so its net reaction needn't be the balance. On balance this route takes up no H2.", "net": {"reaction": "7/3 [Al(N(CH3)2)3]2(g) + TaCl5(g) → Al3Ta(s) + 5/3 AlCl3(g) + 7 HN(CH3)2(g) + 7 CH3NCH2(g)", "electronic energy, and free energy at 200, 300 and 400 °C with each gas at 1 bar, in eV": {"rev-vdW-DF2": [13.9, 3.08, 1.01, -1.05], "r²SCAN+rVV10": [14.94, 4.12, 2.04, -0.01], "optB88-vdW": [15.2, 4.38, 2.3, 0.25], "RPBE": [8.12, -2.7, -4.78, -6.83]}, "agreement": "The functionals disagree on the sign at 300 °C, where they differ by up to 7.08 eV, or 280% of its mean size.", "by_other_methods": {"about": "Enthalpy at 298 K, partly from measurement. The gases and the solid's free atoms are in each method, in Gaussians, with rev-vdW-DF2's vibrations. The atoms condense by their elements' measured enthalpies of sublimation (CRC Handbook, 2000), and a compound forms from its elements in rev-vdW-DF2. It has no spin–orbit coupling, whose lowering of a heavy atom would put deposition further downhill. No rate or simulation uses it. Against the tabulated enthalpies of 12 reductions of gaseous halides and oxides by H₂, the mean absolute error was 0.46 eV (20% of the mean size) in ωB97M-V, 0.55 (23%) in ωB97M(2) and 0.35 (15%) in CCSD(T). So ωB97M-V missed our pass mark (0.5 eV and 15%). On the 26 reactions by which the slabs' methods were checked, the mean absolute error was 0.72 eV (21% of the mean size) in ωB97M-V, 0.85 (25%) in ωB97M(2) and 0.32 (9.4%) in CCSD(T). On the 3 that burn ligands, the mean absolute error was 1.68 eV (2.7% of the mean size) in ωB97M-V, 1.68 (2.7%) in ωB97M(2) and 0.32 (2.1%) in CCSD(T) (on the 1 that gave a value). No scored case had Rh or Ir.", "enthalpy_at_25_°C_eV": {"ωB97M-V": 13.95, "ωB97M(2)": 14.14}}}, "doses": [{"dose": "TaCl5", "sum": "5/9 Al3Ta(s) + TaCl5(g) → 14/9 Ta(s) + 5/3 AlCl3(g)", "steps": [{"step": "TaCl5(g) → TaCl5*", "rev-vdW-DF2": [-2.3, 0.0, 3.6, 3.6, 3.6], "r²SCAN+rVV10": [-2.57, 0.0, 3.6, 3.6, 3.6], "optB88-vdW": [-2.33, 0.0, 3.6, 3.6, 3.6], "RPBE": [-0.93, 0.0, 3.6, 3.6, 3.6]}, {"step": "TaCl5* → TaCl4* + Cl*", "rev-vdW-DF2": [-0.96, 0.28, 9.7, 10.3, 10.6], "r²SCAN+rVV10": [-0.86, 0.36, 8.9, 9.6, 10.1], "optB88-vdW": [-0.94, 0.3, 9.6, 10.1, 10.5], "RPBE": [-0.95, 0.31, 9.5, 10.0, 10.4], "bonds_at_the_saddle": "Ta–Cl 3.08 Å", "log10_prefactor": 12.8}, {"step": "TaCl4* → TaCl3* + Cl*", "rev-vdW-DF2": [0.11, 0.53, 7.5, 8.5, 9.2], "r²SCAN+rVV10": [0.26, 0.66, 6.2, 7.4, 8.2], "optB88-vdW": [0.09, 0.52, 7.6, 8.6, 9.2], "RPBE": [-0.04, 0.47, 8.2, 9.1, 9.7], "bonds_at_the_saddle": "Ta–Cl 3.36 Å", "log10_prefactor": 13.2}, {"step": "TaCl3* → TaCl2* + Cl*", "rev-vdW-DF2": [0.03, 0.36, 9.0, 9.6, 10.1], "r²SCAN+rVV10": [0.09, 0.41, 8.5, 9.2, 9.8], "optB88-vdW": [0.01, 0.34, 9.2, 9.8, 10.3], "RPBE": [-0.15, 0.27, 9.9, 10.4, 10.8], "bonds_at_the_saddle": "Ta–Cl 3.59 Å", "log10_prefactor": 12.8}, {"step": "TaCl2* → TaCl* + Cl*", "rev-vdW-DF2": [0.41, 0.68, 5.2, 6.4, 7.3], "r²SCAN+rVV10": [0.37, 0.75, 4.4, 5.8, 6.8], "optB88-vdW": [0.38, 0.64, 5.5, 6.7, 7.5], "RPBE": [0.24, 0.65, 5.5, 6.7, 7.5], "bonds_at_the_saddle": "Ta–Cl 3.67 Å", "log10_prefactor": 12.4}, {"step": "TaCl* → Ta* + Cl*", "rev-vdW-DF2": [0.77, 0.92, 2.5, 4.3, 5.5], "r²SCAN+rVV10": [1.04, 1.19, -0.3, 1.9, 3.5], "optB88-vdW": [0.77, 0.91, 2.7, 4.4, 5.6], "RPBE": [0.9, 1.05, 1.2, 3.1, 4.5], "bonds_at_the_saddle": "Ta–Cl 4.01 Å", "log10_prefactor": 12.4}, {"step": "Ta* → Ta(s)", "reaction_energy_eV": {"rev-vdW-DF2": -2.2, "r²SCAN+rVV10": -2.41, "optB88-vdW": -2.14, "RPBE": -2.03}}, {"step": "1/3 Al3Ta(s) → 1/3 Ta(s) + Al*", "times": "5/3", "reaction_energy_eV": {"rev-vdW-DF2": 0.67, "optB88-vdW": 0.65, "RPBE": 0.67}}, {"step": "Al* + Cl* → AlCl*", "times": "5/3", "rev-vdW-DF2": [0.28, 0.43, 8.1, 8.9, 9.4], "r²SCAN+rVV10": [0.22, 0.46, 7.7, 8.6, 9.2], "optB88-vdW": [0.26, 0.42, 8.1, 8.9, 9.5], "RPBE": [0.26, 0.37, 8.6, 9.3, 9.8], "bonds_at_the_saddle": "Al–Cl 2.26 Å", "log10_prefactor": 12.6}, {"step": "AlCl* + Cl* → AlCl2*", "times": "5/3", "rev-vdW-DF2": [-0.51, 0.0, 12.8, 12.7, 12.7], "r²SCAN+rVV10": [-0.61, 0.0, 13.0, 13.0, 13.0], "optB88-vdW": [-0.49, 0.0, 12.6, 12.6, 12.6], "RPBE": [-0.45, 0.02, 12.3, 12.4, 12.4], "bonds_at_the_saddle": "Al–Cl 3.12 Å", "log10_prefactor": 12.7}, {"step": "AlCl2* + Cl* → AlCl3*", "times": "5/3", "rev-vdW-DF2": [-0.48, 0.06, 11.8, 11.9, 12.0], "r²SCAN+rVV10": [-0.56, 0.07, 11.7, 11.8, 11.9], "optB88-vdW": [-0.5, 0.04, 12.0, 12.1, 12.2], "RPBE": [-0.39, 0.05, 11.9, 12.0, 12.1], "bonds_at_the_saddle": "Al–Cl 5.23 Å", "log10_prefactor": 12.4}, {"step": "AlCl3* → AlCl3(g)", "times": "5/3", "rev-vdW-DF2": [2.32, 2.32, -7.3, -3.2, -0.4], "r²SCAN+rVV10": [2.44, 2.44, -8.6, -4.3, -1.3], "optB88-vdW": [2.3, 2.3, -7.2, -3.1, -0.3], "RPBE": [1.45, 1.45, 1.9, 4.4, 6.1], "log10_prefactor": 17.1}]}, {"dose": "Al(N(CH3)2)3", "sum": "14/9 Ta(s) + 7/3 [Al(N(CH3)2)3]2(g) → 14/9 Al3Ta(s) + 7 HN(CH3)2(g) + 7 CH3NCH2(g)", "steps": [{"step": "[Al(N(CH3)2)3]2(g) → 2 Al(N(CH3)2)3*", "times": "7/3", "rev-vdW-DF2": [-4.02, 0.0, 4.7, 4.6, 4.3], "r²SCAN+rVV10": [-4.21, 0.0, 4.7, 4.6, 4.5], "optB88-vdW": [-3.94, 0.0, 4.7, 4.6, 4.5], "RPBE": [-1.47, 0.0, -0.3, -1.7, -2.7]}, {"step": "Al(N(CH3)2)3* → Al(N(CH3)2)2* + N(CH3)2*", "times": "14/3", "rev-vdW-DF2": [-0.07, 0.74, 4.8, 6.2, 7.1], "r²SCAN+rVV10": [-0.01, 0.8, 4.2, 5.6, 6.7], "optB88-vdW": [-0.01, 0.77, 4.4, 5.8, 6.8], "RPBE": [-0.27, 0.76, 4.5, 6.0, 6.9], "bonds_at_the_saddle": "Al–N 2.97 Å", "log10_prefactor": 12.6}, {"step": "Al(N(CH3)2)2* → Al(N(CH3)2)* + N(CH3)2*", "times": "14/3", "rev-vdW-DF2": [0.5, 1.03, 2.6, 4.4, 5.8], "r²SCAN+rVV10": [0.61, 1.17, 1.1, 3.2, 4.7], "optB88-vdW": [0.5, 1.02, 2.7, 4.5, 5.9], "RPBE": [0.5, 1.03, 2.5, 4.4, 5.7], "bonds_at_the_saddle": "Al–N 3.03 Å", "log10_prefactor": 13.5}, {"step": "Al(N(CH3)2)* → Al* + N(CH3)2*", "times": "14/3", "rev-vdW-DF2": [-0.36, 0.37, 10.2, 10.8, 11.3], "r²SCAN+rVV10": [-0.33, 0.49, 8.8, 9.7, 10.3], "optB88-vdW": [-0.36, 0.35, 10.3, 11.0, 11.4], "RPBE": [-0.41, 0.26, 11.2, 11.7, 12.0], "bonds_at_the_saddle": "Al–N 2.88 Å", "log10_prefactor": 14.0}, {"step": "N(CH3)2* → CH3NCH2* + H*", "times": "7", "rev-vdW-DF2": [0.98, 1.4, 0.0, 2.3, 4.0], "r²SCAN+rVV10": [1.06, 1.51, -1.3, 1.3, 3.1], "optB88-vdW": [0.98, 1.36, 0.3, 2.6, 4.2], "RPBE": [1.18, 1.33, 0.6, 2.9, 4.5], "bonds_at_the_saddle": "C–H 1.99 Å", "log10_prefactor": 14.6}, {"step": "N(CH3)2* + H* → HN(CH3)2*", "times": "7", "rev-vdW-DF2": [0.03, 1.18, 1.9, 4.0, 5.5], "r²SCAN+rVV10": [-0.05, 1.21, 1.6, 3.7, 5.3], "optB88-vdW": [0.09, 1.26, 1.0, 3.3, 4.9], "RPBE": [-0.12, 1.14, 2.2, 4.3, 5.7], "bonds_at_the_saddle": "N–H 1.56 Å", "log10_prefactor": 14.3}, {"step": "HN(CH3)2* → HN(CH3)2(g)", "times": "7", "rev-vdW-DF2": [1.19, 1.19, 5.1, 7.1, 8.4], "r²SCAN+rVV10": [1.28, 1.28, 4.1, 6.2, 7.7], "optB88-vdW": [1.22, 1.22, 4.8, 6.8, 8.2], "RPBE": [0.54, 0.54, 12.0, 12.7, 13.1], "log10_prefactor": 17.5}, {"step": "CH3NCH2* → CH3NCH2(g)", "times": "7", "rev-vdW-DF2": [1.58, 1.58, 1.8, 4.6, 6.5], "r²SCAN+rVV10": [1.65, 1.65, 1.0, 4.0, 6.0], "optB88-vdW": [1.6, 1.6, 1.6, 4.4, 6.4], "RPBE": [0.66, 0.66, 11.6, 12.7, 13.1], "log10_prefactor": 18.5}, {"step": "1/3 Ta(s) + Al* → 1/3 Al3Ta(s)", "times": "14/3", "reaction_energy_eV": {"rev-vdW-DF2": -0.67, "optB88-vdW": -0.65, "RPBE": -0.67}}]}]}, "competing_reactions": {"fastest_steps_of_each_reactant_and_ligand": {"TaCl5*": [{"step": "Al(N(CH3)2)2* + TaCl5* → Al(N(CH3)2)2Cl* + TaCl4*", "rev-vdW-DF2": [-1.6, 0.0, 11.8, 11.8, 11.8], "r²SCAN+rVV10": [-1.62, 0.06, 11.1, 11.2, 11.3], "optB88-vdW": [-1.63, 0.0, 12.1, 12.1, 12.0], "RPBE": [-1.38, 0.24, 9.1, 9.6, 9.9], "bonds_at_the_saddle": "Ta–Cl 2.53 Å, Al–Cl 3.66 Å", "log10_prefactor": 11.8}, {"step": "TaCl5* → TaCl4* + Cl*", "values": "as above"}, {"step": "TaCl5* + Al* → TaCl4* + AlCl*", "rev-vdW-DF2": [-0.68, 4.3, 5.9, 6.9], "r²SCAN+rVV10": [-0.64, 1.14, 1.0, 3.1, 4.6], "optB88-vdW": [-0.67, 0.81, 4.5, 6.0, 7.1], "RPBE": [-0.69, 1.07, 1.7, 3.7, 5.1], "bonds_at_the_saddle": "Ta–Cl 3.15 Å, Cl–Al 2.68 Å", "log10_prefactor": 13.2}, {"step": "TaCl5* → TaCl5(g)", "rev-vdW-DF2": [2.3, 2.3, -6.3, -2.2, 0.6], "r²SCAN+rVV10": [2.57, 2.57, -9.1, -4.5, -1.4], "optB88-vdW": [2.33, 2.33, -6.6, -2.5, 0.4], "RPBE": [0.93, 0.93, 8.4, 9.9, 10.9], "log10_prefactor": 18.0}], "Al(N(CH3)2)3*": [{"step": "Al(N(CH3)2)3* → Al(N(CH3)2)2* + N(CH3)2*", "values": "as above"}, {"step": "Al(N(CH3)2)3* + TaCl5* → Al(N(CH3)2)3Cl* + TaCl4*", "rev-vdW-DF2": [-0.68, 1.23, -0.1, 2.3, 3.9], "r²SCAN+rVV10": [-0.57, 1.3, -0.9, 1.6, 3.3], "optB88-vdW": [-0.72, 1.11, 1.2, 3.3, 4.8], "RPBE": [-0.43, 1.25, -0.4, 2.0, 3.7], "bonds_at_the_saddle": "Ta–Cl 3.08 Å, Al–Cl 2.70 Å", "log10_prefactor": 13.0}, {"step": "Al(N(CH3)2)3* → Al(N(CH3)2)3(g)", "rev-vdW-DF2": [2.96, 2.96, -10.9, -5.6, -1.8], "r²SCAN+rVV10": [3.16, 3.16, -13.1, -7.4, -3.4], "optB88-vdW": [2.99, 2.99, -11.2, -5.8, -2.1], "RPBE": [1.16, 1.16, 8.2, 10.2, 11.6], "log10_prefactor": 20.4}], "H2*": [{"step": "H2* → H2(g)", "rev-vdW-DF2": [0.06, 0.06, 11.6, 11.5, 11.5], "r²SCAN+rVV10": [0.05, 0.05, 11.6, 11.5, 11.5], "optB88-vdW": [0.07, 0.07, 11.5, 11.4, 11.4], "RPBE": [-0.01, 0.0, 12.3, 12.1, 12.0], "log10_prefactor": 12.0}, {"step": "H2* → 2 H*", "rev-vdW-DF2": [0.18, 1.0, 0.3, 1.9, 3.0], "r²SCAN+rVV10": [0.15, 1.01, 0.1, 1.8, 3.0], "optB88-vdW": [0.17, 1.03, -0.1, 1.6, 2.8], "RPBE": [0.28, 1.08, -0.6, 1.2, 2.5], "bonds_at_the_saddle": "H–H 1.22 Å", "log10_prefactor": 10.7}, {"step": "H2* + Cl* → HCl* + H*", "rev-vdW-DF2": [1.46, 1.46, -4.3, -1.8, 0.0], "r²SCAN+rVV10": [1.48, 1.48, -4.7, -2.1, -0.3], "optB88-vdW": [1.51, 1.51, -4.9, -2.3, -0.4], "RPBE": [1.42, 1.46, -4.6, -2.0, -0.2], "bonds_at_the_saddle": "H–H 1.50 Å, H–Cl 1.35 Å", "log10_prefactor": 11.0}], "N(CH3)2*": [{"step": "N(CH3)2* → CH3NCH2* + H*", "values": "as above"}]}, "the_precursor_alone": {"about": "One dose and purge of the precursor on the clean face at 400 °C, in rev-vdW-DF2's simulation.", "gases_given_off_less_taken_up_per_nm2": {"TaCl5(g)": -26, "TaCl4(g)": 22, "AlCl3(g)": 11, "AlCl(g)": 0.0082}, "left_on_each_nm2": {"Cl*": 9.3}, "one_of_its_routes": "TaCl5(g) → TaCl4(g) + Cl*", "steps": [{"step": "TaCl5(g) → TaCl5*", "values": "as above"}, {"step": "TaCl5* → TaCl4* + Cl*", "values": "as above"}, {"step": "TaCl4* → TaCl4(g)", "rev-vdW-DF2": [3.34, 3.34, -16.5, -10.5, -6.3], "r²SCAN+rVV10": [3.39, 3.39, -17.1, -11.0, -6.7], "optB88-vdW": [3.31, 3.31, -16.2, -10.2, -6.1], "RPBE": [1.9, 1.9, -1.2, 2.1, 4.4], "log10_prefactor": 18.8}]}, "by_thermodynamics": {"about": "Each reactant's most favourable overall reaction by itself or with the film, whatever its rate, among the calculated solids and this network's gases, by rev-vdW-DF2's free energy at 300 °C.", "TaCl5": {"reaction": "13/15 Al3Ta(s) + TaCl5(g) → 5/3 AlCl3(s) + 14/15 Ta2Al(s)", "electronic energy, and free energy at 200, 300 and 400 °C with each gas at 1 bar, in eV": {"rev-vdW-DF2": [-2.71, -1.59, -1.38, -1.16], "r²SCAN+rVV10": [-2.96, -1.84, -1.63, -1.41], "optB88-vdW": [-3.05, -1.94, -1.72, -1.5], "RPBE": [-0.86, 0.26, 0.47, 0.69]}, "agreement": "The functionals disagree on the sign at 300 °C, where they differ by up to 2.19 eV, or 168% of its mean size."}, "Al(N(CH3)2)3": {"reaction": "60/13 Al3Ta(s) + [Al(N(CH3)2)3]2(g) → 32/13 Al4C3(s) + 6 AlN(s) + 60/13 TaC(s) + 18 H2(g)", "electronic energy, and free energy at 200, 300 and 400 °C with each gas at 1 bar, in eV": {"rev-vdW-DF2": [-13.17, -26.23, -28.09, -29.99], "r²SCAN+rVV10": [-13.32, -26.38, -28.23, -30.14], "optB88-vdW": [-15.32, -28.39, -30.24, -32.14], "RPBE": [-7.27, -20.33, -22.18, -24.09]}, "agreement": "The functionals agree on the sign at 300 °C, where they differ by up to 8.06 eV, or 30% of its mean size."}, "H2": "none"}, "decomposition_in_the_gas": {"method": "Single points in Gaussian bases in our DFT code, on PBE0-D3(BJ) structures, for the single steps that a search with the learned potential OrbMol-v2 found likeliest. Saddles have transition-state theory's rates, and bonds that break without one a ceiling, from rejoining at every collision. The rates are for 10 Pa of the vapour in 100 Pa of N2, and are forward ones alone, so less is lost where the products rejoin. Surfaces, chains and routes of several steps aren't counted, and can be far faster. Against 5 measured rates of silanes' and aluminium alkyls' eliminations at high pressure, the rates were off by a mean factor of 18.1 in ωB97M-V, 19.8 in PBE0-D3(BJ) and 86.0 in r²SCAN-D4. As free-energy barriers, in ωB97M-V, 8 differences between them of over 0.2 eV (0.68 on average) were 29% off, and 100% had the right sign. So ωB97M-V missed our pass mark (tenfold, with differences under 50% off and 85% right in sign). No transition metal's rate was checked, nor the slowing at low pressure. These rates aren't in the simulation.", "TaCl5": {"fastest_at_400_°C": "TaCl5 → TaCl4 + Cl", "log10 of a ceiling on the calculated channels' forward rate per second at 200, 300 and 400 °C": {"ωB97M-V": [-20.1, -13.6, -9.1], "PBE0-D3(BJ)": [-21.3, -14.6, -9.9], "r²SCAN-D4": [-22.6, -15.7, -10.8], "ωB97M(2)": [-21.2, -14.5, -9.9], "CCSD(T)": [-20.7, -14.1, -9.5]}}, "Al(N(CH3)2)3": {"fastest_at_400_°C": "Al(N(CH3)2)3 → AlH(N(CH3)2)2 + CH3NCH2", "doubts": ["These are the rates of the route through single Al(N(CH3)2)3 alone, and neither the vapour's rate nor a ceiling on it: at 300 °C it's mostly oligomers, which may decompose far faster by themselves.", "Some of these results are doubtful; see the notes after them."], "log10 of the calculated channels' forward rate per second at 200, 300 and 400 °C": {"ωB97M-V": [-10.5, -5.0, -1.2], "PBE0-D3(BJ)": [-9.6, -4.3, -0.5], "r²SCAN-D4": [-8.3, -3.2, 0.4], "ωB97M(2)": [-10.5, -5.0, -1.2], "CCSD(T)": [-10.8, -5.3, -1.4]}, "notes_on_the_results": {"doubts": ["The splitting of Al2(N(CH3)2)6 isn't counted as decomposition. In ωB97M-V, under 0.1% of the formula units in 10 Pa are single Al(N(CH3)2)3 at 100 °C, and 16.8% at 400 °C. The total lacks their reactions with each other, and the oligomers' own channels."]}}, "H2": {"fastest_at_400_°C": "H2 → 2 H", "log10 of a ceiling on the calculated channels' forward rate per second at 200, 300 and 400 °C": {"ωB97M-V": [-39.8, -31.6, -25.8], "PBE0-D3(BJ)": [-38.0, -30.1, -24.5], "r²SCAN-D4": [-39.4, -31.3, -25.6], "ωB97M(2)": [-39.8, -31.6, -25.8], "CCSD(T)": [-40.2, -31.9, -26.1]}}}}, "simulated_growth": {"about": "Simulated every 25 °C. Growth is the metal's atoms a nm² in the last cycle, and counts from 0.15. It's unlimited, as in chemical vapour deposition, if it's over 30 or if a dose of the precursor by itself still deposits over a quarter as much after 200 to 1,900 s of it, on the shared steps, which lack any traps or routes that this cycle's add. That deposit may then still be changing, by tenfold or more. What one reactant deposits otherwise is named at about that share, and etching is a net loss of the metal. Such rates assume an endless supply of gas. Self-limited growth needn't be saturated, since the cycle may clear the residues that stop a reactant by itself. A window is where growth is self-limited, the metal's share of the deposit is within 9 at.% of the film's, the precursor doesn't go on depositing with its residues, and no foreign solid is named. One is named only if it's favoured at the end of every dose (in unlimited growth, of the precursor's), among the elements and the incomplete set of compounds, nearly all binary, that were calculated. The face also has to hold over one atom a nm² of each of its foreign elements, even if only in whole ligands, so a solid may be favoured within a window too. Of several, the one that gains most for each of its atoms is named, though another may be more stable. Where the cycles swing, and no solid passes that test in all of them, one that passes it in over half of them is named. Wherever growth passed those tests as self-limited, up to five cycles were also run with the precursor's dose 100 times as long, and likewise with that of any co-reactant with Al or Zn. The precursor's part of a deposit is its metal, and that co-reactant's is all the rest. Unless that part was then under 4.5 atoms a nm², or under 7.5 times the usual growth, whole runs followed with the dose 10 and 100 times as long, and one that swings gives its mean. A rise from one length to the next is steep if each usual dose's length adds over 0.15 atoms a nm², and over a quarter of the usual growth. Growth doesn't count as self-limited where that part passes 45 atoms a nm² (80 for the precursor on a metal, with a co-reactant of Si or B, or with one of Al or Zn where the precursor alone deposits under 0.15) with or after a steep rise, even if it then levels off. Where the hundredfold dose gave under 45, but over 13.5 and over 22.5 times the usual growth, a dose 1,000 times as long was run too, which counts only if its own rise is steep. All those runs start from the clean face, which a longer dose can poison sooner, so a rise can be missed. The amounts are given up to 400 °C, and not for the further runs. All four functionals put every checked deposition from a halide, a carbonyl or RuO4 too far uphill, by about half of its enthalpy's mean size, so a lack of growth, or etching, may be false even where they agree.", "doubt": "TaCl4 leaves as fast as its vapour pressure in the model allows at 125 °C in rev-vdW-DF2; 125 °C in r²SCAN+rVV10; 150 to 175 °C in optB88-vdW. That rate is an upper bound, and the pressure can be several powers of ten off, so any etching, onset or end of growth there is unsure. In rev-vdW-DF2 at 300 to 400 °C a dose converts or removes nearly all of the main solid in the one layer within reach, so with a deeper reach it might go on. Near or below the simulated amounts of Cl* and N*, DFT's layers rebuild the face or react, so their saturation is unsure, and a real face may go on reacting.", "rev-vdW-DF2": {"outcomes": {"50 to 100 °C": "no growth of Al3Ta, with solid AlN favoured", "125 °C": "no growth of Al3Ta, with solid Ta2N favoured", "150 to 175 °C": "no growth of Al3Ta, with solid TaC favoured", "200 °C": "self-limited growth, off the film's composition, with solid TaC favoured", "225 to 275 °C": "no growth of Al3Ta, with solid TaC favoured", "300 °C": "self-limited growth, with solid TaC favoured; a dose converts or removes nearly all of the main solid within reach, so the amounts may depend on that assumed depth", "325 to 375 °C": "self-limited growth, with solid TaN favoured; a dose converts or removes nearly all of the main solid within reach, so the amounts may depend on that assumed depth", "400 to 475 °C": "the cycles deposit an excess of the co-reactant's metal, off the film's composition, with solid TaN favoured; a dose converts or removes nearly all of the main solid within reach, so the amounts may depend on that assumed depth; the co-reactant by itself, from the clean face, goes on depositing its own metal", "500 to 650 °C": "the cycles deposit an excess of the co-reactant's metal, off the film's composition; a dose converts or removes nearly all of the main solid within reach, so the amounts may depend on that assumed depth; the co-reactant by itself, from the clean face, goes on depositing its own metal"}, "°C": [100, 150, 200, 250, 300, 350, 400], "Ta in a cycle": [0.025, 0.14, 0.18, 0, 0.76, 9.1, 14], "Al in a cycle": [-0.049, 0, 0, -0.0075, 2.3, 28], "Ta from the precursor alone": [0, 0, 0, 0, 0, 0, 0], "atoms from Al(N(CH3)2)3 alone, in one dose after a long exposure of the clean face": [0, 0, 0, 0, 0, 0, 51], "atoms a nm² in a cycle with longer doses of Al(N(CH3)2)3": {"300 °C": {"times as long": [1, 10, 100], "Ta": [0.76, 5.4, 5.4], "Al": [2.3, 16, 16]}}, "still_changing_in_the_last_cycle": "150 °C", "where_the_film_loses_almost_only_Al,_which_can't_last": "75, 125 and 225 °C", "earlier_cycles_that_did_grow_where_the_last_doesn't,_if_ten_or_more": {"125 °C": 17, "175 °C": 34}, "where_the_layer_swings_from_cycle_to_cycle_so_that_the_last_ones'_mean_is_given": "250 to 275 °C", "at_175_°C_where_the_cycles_give_no_growth": {"left_on_each_nm2": {"CH3N*": 6.2, "AlH(N(CH3)2)2*": 1.7, "H*": 0.51, "CH3NH*": 0.35}, "most_limiting_step": "N(CH3)2* → CH3NCH2* + H*, in the dose and purge of Al(N(CH3)2)3. Its barrier on the bare face is 1.40 eV. Made ten times faster both ways, it raises the growth a few cycles later from 0.081 to 0.16, the most of 13 tried that pile up no residue. Over the last 20 of 200 more cycles the mean growth is 0.19 with that haste, and 0.061 without."}}, "r²SCAN+rVV10": {"outcomes": {"50 to 75 °C": "no growth of Al3Ta", "100 to 125 °C": "no growth of Al3Ta, with solid AlN favoured", "150 °C": "no growth of Al3Ta, with solid Ta2N favoured", "175 to 250 °C": "no growth of Al3Ta, with solid TaC favoured", "275 to 300 °C": "no growth of Al3Ta, with solid TaN favoured", "325 to 350 °C": "no growth of Al3Ta, with solid TaN favoured; a dose converts or removes nearly all of the main solid within reach, so the amounts may depend on that assumed depth; the co-reactant by itself, from the clean face, goes on depositing its own metal", "375 °C": "growth, with solid TaN favoured; a dose converts or removes nearly all of the main solid within reach, so the amounts may depend on that assumed depth; the co-reactant by itself, from the clean face, goes on depositing its own metal", "400 to 525 °C": "the cycles deposit an excess of the co-reactant's metal, off the film's composition, with solid TaN favoured; a dose converts or removes nearly all of the main solid within reach, so the amounts may depend on that assumed depth; the co-reactant by itself, from the clean face, goes on depositing its own metal", "550 to 650 °C": "the equations couldn't be integrated"}, "°C": [100, 150, 200, 250, 300, 350, 400], "Ta in a cycle": [0, 0, 0, 0, 0, 0, 3.8], "Al in a cycle": [-0.0052, -0.14, 0, 0, 0, 0, 62], "Ta from the precursor alone": [0, 0, 0, 0, 0, 0, 0], "atoms from Al(N(CH3)2)3 alone, in one dose after a long exposure of the clean face": [0, 0, 0.006, 0.031, 0, 5.4, 55], "where_the_film_loses_almost_only_Al,_which_can't_last": "100 to 150 °C", "earlier_cycles_that_did_grow_where_the_last_doesn't,_if_ten_or_more": {"200 °C": 18}, "where_the_layer_swings_from_cycle_to_cycle_so_that_the_last_ones'_mean_is_given": "275 and 325 °C", "at_350_°C_where_the_cycles_give_no_growth": {"left_on_each_nm2": {"NH*": 6.6, "N*": 4.5, "Al*": 4.3, "CH3N*": 2.6}, "most_limiting_step": "2 H* → H2*, in the dose and purge of Al(N(CH3)2)3. Its barrier on the bare face is 0.85 eV. Made ten times faster both ways, it raises the growth a few cycles later from 0.00052 to 0.69, the most of 83 tried that pile up no residue. Over the last 20 of 200 more cycles the mean growth is 0.7 with that haste, and 0.00052 without."}}, "optB88-vdW": {"outcomes": {"50 to 100 °C": "no growth of Al3Ta, with solid AlN favoured", "125 °C": "no growth of Al3Ta, with solid TaN favoured", "150 °C": "self-limited growth, off the film's composition, with solid TaC favoured", "175 °C": "no growth of Al3Ta, with solid TaC favoured", "200 °C": "self-limited growth, off the film's composition, with solid TaC favoured", "225 °C": "no growth of Al3Ta, with solid TaC favoured", "250 to 275 °C": "no growth of Al3Ta, with solid TaN favoured", "300 °C": "no growth of Al3Ta, with solid TaC favoured; a dose converts or removes nearly all of the main solid within reach, so the amounts may depend on that assumed depth", "325 °C": "self-limited growth, with solid TaC favoured; a dose converts or removes nearly all of the main solid within reach, so the amounts may depend on that assumed depth", "350 to 425 °C": "self-limited growth, with solid TaN favoured; a dose converts or removes nearly all of the main solid within reach, so the amounts may depend on that assumed depth", "450 to 525 °C": "the cycles deposit an excess of the co-reactant's metal, off the film's composition, with solid TaN favoured; a dose converts or removes nearly all of the main solid within reach, so the amounts may depend on that assumed depth; the co-reactant by itself, from the clean face, goes on depositing its own metal", "550 to 575 °C": "the cycles deposit an excess of the co-reactant's metal, off the film's composition; a dose converts or removes nearly all of the main solid within reach, so the amounts may depend on that assumed depth; the co-reactant by itself, from the clean face, goes on depositing its own metal", "600 to 625 °C": "the equations couldn't be integrated", "650 °C": "the cycles deposit an excess of the co-reactant's metal, off the film's composition; a dose converts or removes nearly all of the main solid within reach, so the amounts may depend on that assumed depth; the co-reactant by itself, from the clean face, goes on depositing its own metal"}, "°C": [100, 150, 200, 250, 300, 350, 400], "Ta in a cycle": [0.036, 0.25, 0.26, 0, 0, 3.5], "Al in a cycle": [-0.06, 0, 0, 0, -0.0071, 11], "Ta from the precursor alone": [0, 0.0076, 0, 0, 0, 0, 0], "still_changing_in_the_last_cycle": "75, 125, 175, 225 to 250 and 300 °C", "earlier_cycles_that_did_grow_where_the_last_doesn't,_if_ten_or_more": {"125 °C": 13, "175 °C": 38}, "where_the_layer_swings_from_cycle_to_cycle_so_that_the_last_ones'_mean_is_given": "275 °C", "at_125_°C_where_the_cycles_give_no_growth": {"left_on_each_nm2": {"TaCl2*": 3.0, "Al(N(CH3)2)2Cl*": 1.9, "H*": 1.3, "N(CH3)2*": 0.34}, "most_limiting_step": "TaCl* → Ta* + Cl*, in the dose and purge of Al(N(CH3)2)3. Its barrier on the bare face is 0.91 eV. Made ten times faster both ways, it raises the growth a few cycles later from 0.031 to 0.072, the most of 12 tried that pile up no residue. Over the last 20 of 200 more cycles the mean growth is 0.048 with that haste, and 0.025 without. It makes a bare adatom, which real growth may not need."}}, "RPBE": {"outcomes": {"50 °C": "no growth of Al3Ta", "75 to 125 °C": "no growth of Al3Ta, with solid Ta2H (which is unstable to its elements at 300 °C, and so stands for an impure film) favoured", "150 to 225 °C": "no growth of Al3Ta", "250 °C": "self-limited growth, off the film's composition; a dose converts or removes nearly all of the main solid within reach, so the amounts may depend on that assumed depth", "275 °C": "growth, off the film's composition; a dose converts or removes nearly all of the main solid within reach, so the amounts may depend on that assumed depth; the deposit rises steeply with a longer dose of Al(N(CH3)2)3, to several layers", "300 to 550 °C": "growth, off the film's composition; a dose converts or removes nearly all of the main solid within reach, so the amounts may depend on that assumed depth; the co-reactant by itself, from the clean face, goes on depositing its own metal", "575 to 650 °C": "etching; a dose converts or removes nearly all of the main solid within reach, so the amounts may depend on that assumed depth; the co-reactant by itself, from the clean face, goes on depositing its own metal"}, "°C": [100, 150, 200, 250, 300, 350, 400], "Ta in a cycle": [0, 0, 0, 0.34, 1.2, 1.9, 2.6], "Al in a cycle": [0, 0, 0, 0.2, 0.64, 0.72, 1.0], "Ta from the precursor alone": [0, 0, 0, 0, 0, 0, -0.037], "atoms from Al(N(CH3)2)3 alone, in one dose after a long exposure of the clean face": [0, 0, 0, 0.0092, 0.48, 1.6, 4.0], "atoms a nm² in a cycle with longer doses of Al(N(CH3)2)3": {"250 °C": {"times as long": [1, 10, 100, 1000], "Ta": [0.34, 2.4, 5.1, 12], "Al": [0.2, 4.7, 15, 110]}, "275 °C": {"times as long": [1, 10, 100], "Ta": [1.3, 7.2, 13], "Al": [1.0, 22, 52]}}, "earlier_cycles_that_did_grow_where_the_last_doesn't,_if_ten_or_more": {"75 °C": 40}, "where_the_layer_swings_from_cycle_to_cycle_so_that_the_last_ones'_mean_is_given": "575 to 600 °C", "at_225_°C_where_the_cycles_give_no_growth": {"left_on_each_nm2": {}, "most_limiting_step": "N(CH3)2* → CH3NCH2* + H*, in the dose and purge of Al(N(CH3)2)3. Its barrier on the bare face is 1.33 eV. Made ten times faster both ways, it raises the growth a few cycles later from 5.6e-05 to 2.6, the most of 35 tried that pile up no residue. Over the last 20 of 200 more cycles the mean growth is 2.6 with that haste, and 5.6e-05 without."}}, "rev-vdW-DF2, if every adsorbate crowds every other": {"50 to 125 °C": "no growth of Al3Ta", "150 to 250 °C": "no growth of Al3Ta, with solid TaC favoured", "275 to 300 °C": "no growth of Al3Ta, with solid TaN favoured; a dose converts or removes nearly all of the main solid within reach, so the amounts may depend on that assumed depth", "325 to 500 °C": "no growth of Al3Ta", "525 to 550 °C": "no growth of Al3Ta; the co-reactant by itself, from the clean face, goes on depositing its own metal", "575 °C": "etching; the co-reactant by itself, from the clean face, goes on depositing its own metal", "600 to 650 °C": "the cycles deposit an excess of the co-reactant's metal, off the film's composition; a dose converts or removes nearly all of the main solid within reach, so the amounts may depend on that assumed depth; the co-reactant by itself, from the clean face, goes on depositing its own metal"}, "rev-vdW-DF2, if a metal atom can join or leave the film with one halogen, as at a kink": {"50 °C": "no growth of Al3Ta, with solid AlN favoured", "75 to 100 °C": "no growth of Al3Ta, with solid TaC favoured", "125 °C": "no growth of Al3Ta, with solid Ta2N favoured", "150 to 225 °C": "self-limited growth, off the film's composition, with solid TaC favoured", "250 °C": "no growth of Al3Ta, with solid TaC favoured", "275 °C": "self-limited growth, off the film's composition, with solid TaC favoured", "300 °C": "self-limited growth, with solid TaC favoured; a dose converts or removes nearly all of the main solid within reach, so the amounts may depend on that assumed depth", "325 to 375 °C": "self-limited growth, with solid TaN favoured; a dose converts or removes nearly all of the main solid within reach, so the amounts may depend on that assumed depth", "400 °C": "the cycles deposit an excess of the co-reactant's metal, off the film's composition, with solid TaN favoured; a dose converts or removes nearly all of the main solid within reach, so the amounts may depend on that assumed depth; the co-reactant by itself, from the clean face, goes on depositing its own metal", "425 to 650 °C": "the cycles deposit an excess of the co-reactant's metal; a dose converts or removes nearly all of the main solid within reach, so the amounts may depend on that assumed depth; the co-reactant by itself, from the clean face, goes on depositing its own metal"}}, "one_simulated_cycle": {"about": "Cycle 12 of rev-vdW-DF2's simulation at 325 °C, on each nm². Only the largest amounts are given.", "doses": [{"dose": "TaCl5", "gases_given_off_less_taken_up": {"TaCl5(g)": -51, "TaCl4(g)": 44, "AlCl3(g)": 22, "HCl(g)": 1.1, "AlHCl2(g)": 0.046, "H2(g)": 0.042, "AlCl(g)": 0.015}, "left_after_its_purge": {"N*": 9.9, "Cl*": 8.4, "NH*": 0.47}, "change_in_solids": {"Ta(s)": 9.8, "Al3Ta(s)": -3.7, "Al(s)": -0.039}}, {"dose": "Al(N(CH3)2)3", "gases_given_off_less_taken_up": {"CH3NCH2(g)": 10000, "AlH(N(CH3)2)2(g)": 10000, "[Al(N(CH3)2)3]2(g)": -4900, "Al(N(CH3)2)3(g)": -290, "HN(CH3)2(g)": 62, "H2(g)": 17, "HCN(g)": 14}, "left_after_its_purge": {"Al*": 10, "N*": 6.5, "NH*": 3.3, "CH3N*": 1.3, "CH3*": 0.069, "H*": 0.058}, "change_in_solids": {"Al3Ta(s)": 9.8, "Ta(s)": -9.8, "Al(s)": 0.1}}, {"dose": "H2", "gases_given_off_less_taken_up": {"H2(g)": 1.9, "HCN(g)": 0.68, "C2H4(g)": 0.33, "CH4(g)": 0.029, "N2(g)": 0.026}, "left_after_its_purge": {"Al*": 10, "N*": 8.7, "NH*": 1.6}, "change_in_solids": {}}]}, "simulated_window_up_to_400_°C": {"rev-vdW-DF2": "none", "r²SCAN+rVV10": "none", "optB88-vdW": "none", "RPBE": "none", "agreement": "No functional has one.", "rev-vdW-DF2, if every adsorbate crowds every other": "none", "rev-vdW-DF2, if a metal atom can join or leave the film with one halogen, as at a kink": "none", "self-limited growth, without the window's other conditions": {"rev-vdW-DF2": "200 and 300 to 375 °C", "r²SCAN+rVV10": "none", "optB88-vdW": "150, 200 and 325 to 400 °C", "RPBE": "250 °C"}}}